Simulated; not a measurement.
{"formula": "LaCoIrSn2", "space_group": "P4/nmm", "property": "Bader charges", "method": {"name": "r²SCAN, with Bader's analysis of the density", "program": "our DFT code", "known_error": "In our tests on over 100 crystals, our DFT code's and VASP's mean charges of an element differed by 0.01 e in the median, and by about 0.3 e at most, in perchlorates, where our DFT code's match a calculation with all the electrons."}, "notes": ["Sites are numbered by element in the order of the structure's list, and are given only where an element's atoms differ by 0.05 e or more.", "A Bader charge is not an oxidation state: in a salt it's usually smaller, and in an alloy it also counts how the atoms share the space.", "Our own script averages the atoms' charges, and gives any maximum of the density on a bond between two like atoms of a non-metal or metalloid to those atoms.", "Electrons between the atoms, as in an electride, count as an atom's unless the density has a maximum there.", "The values leave out spin–orbit coupling.", "The remaining notes are on the crystal's structure and ground state.", "r²SCAN puts the magnetic metals Cr, Fe and Co too low in energy beside many of their compounds, so one that has been made can seem unstable, most of all where that element is among its competing phases.", "r²SCAN can give a metal moments that are too large, or that the real one lacks, and can choose the wrong order."], "caution": "The crystal's structure or ground state is in some doubt; see the notes after the results.", "values": {"mean_charges_e": {"La": 1.57, "Co": -0.56, "Ir": -1.03, "Sn": 0.01}, "charges_of_unlike_sites_e": {"Sn1": -0.24, "Sn2": 0.27}, "mean_basin_volumes_Å3": {"La": 22.1, "Co": 17.1, "Ir": 23.2, "Sn": 21.4}}, "structure": {"origin_choice": 2, "cell": {"a": 4.445, "c": 10.655}, "sites": [["La", "2c", 0.25, 0.25, 0.2515], ["Co", "2c", 0.25, 0.25, 0.629], ["Ir", "2a", 0.75, 0.25, 0], ["Sn", "2b", 0.75, 0.25, 0.5], ["Sn", "2c", 0.25, 0.25, 0.8649]], "relaxed_in": "r²SCAN", "starting_structure": "a calculated one from the Open Quantum Materials Database"}, "ground_state": {"method": "r²SCAN", "program": "our DFT code", "energy_above_hull_meV_per_atom": 148, "magnetic_order": "antiferromagnetic"}, "notes_on_the_results": {"notes": ["The remaining notes are on the crystal's structure and ground state.", "In its magnetic order, a distortion strains the crystal by up to 0.4%, which is averaged out in the structure that is given."]}, "run_times": {"this_property": ["Our DFT code, r²SCAN single point with Bader charges (20 atoms, 216 k-points, spin-polarised): 41 s on 16 vCPUs (AMD EPYC)."]}}